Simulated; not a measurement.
{"series": "Selective deposition: each precursor on α-cristobalite SiO₂(101) with 4.9 Cl per nm²", "what_changes": "the precursor", "about": "These values are gathered from the members' own records, and the series may have further members that aren't given here. A pair of members is compared in the methods that have both. The methods disagree on it if two put it in opposite orders, each by more than any stated margin, and it's otherwise too close to tell if one is within that margin. Signs are counted likewise. A percentage is null where the mean size is within the margin. Agreement between methods doesn't show that they're right.", "quantities": [{"quantity": "the whole molecule's adsorption energy, in eV", "methods_and_checks": ["Plane-wave PAW DFT on slabs in the DFT code. Learned potentials proposed the structures, r²SCAN+rVV10 converged them, and any other method is a single point on those. Energies have no zero-point terms. The fastest of the searched reactions is taken for each member, by transition-state theory at 250 °C and 10 Pa, so its sort can change along the series. No rate can exceed the gas's collisions with a site. A star marks what is bound to the surface, and an amorphous face is one small patch, whose sites may not be typical. A product can fall back until its by-product leaves, or until a further step uses it up, which is assumed to take a second. An H atom that splits off an arriving molecule on a metal is assumed not to return. This method's transition states missed our check against measurements: r²SCAN+rVV10 put 18 of 19, mostly of small molecules on silicon and metals, lower against the gas than experiments do, and was off by 0.38 eV on average (76% of their mean size, or 3.7 decades in a rate at 250 °C), and rev-vdW-DF2 by 0.30 eV (59%). A second check judged r²SCAN+rVV10's mean errors by pass marks that we fixed beforehand. Its measurements are mostly of small molecules, and its desorptions mostly of weakly bound ones, near 200 K. The 55 free-energy barriers to desorption from metals were 22% off, mostly too high, which passes, but is no better than guessing one value for all (rev-vdW-DF2 was 30% off, mostly too low, and misses). Without Au and Ag r²SCAN+rVV10's error is 32%, which would miss. The 31 on bare oxides and graphite were 18% off, which passes (rev-vdW-DF2 was 29% off, and misses). The 20 prefactors of desorption were 1.5 decades off, mostly too high, which only just passes, but is no better than guessing one value for all. The 16 free-energy barriers to a first reaction on metals were 26% off, mostly too low, which misses (rev-vdW-DF2 was 26% off, mostly too low, and misses). The 14 free-energy barriers to a layer's decomposition on metals were 51% off, mostly too high, which misses, and is no better than guessing one value for all (rev-vdW-DF2 was 50% off, and misses). The worst was four times too high, in a perfect layer that left its fragments no free site, and 3 more layers gave no value. The 10 chances that a precursor reacts at a collision were 4.2 decades off, too high in 8, which misses, and is no better than guessing one value for all (rev-vdW-DF2 was 4.0 decades off, too high in 8, and misses). About half of those references are our estimates from the dose that saturates a face, whereas the calculation is for its best site. The 12 chances that H₂ or CH₄ reacts at a collision with a metal were 1.6 decades off, too high in 12, which passes (rev-vdW-DF2 was 1.0 decades off, too high in 10, and passes). The 43 full layers' densities were 27% off, which misses. On metals the outcome was right for 42 of 43 molecules that react on heating, and 18 of 27 that leave whole, which misses. Another 5 of its slowest cases hadn't ended. No rate was checked for a precursor of Mo, Ru or Hf, on a native oxide, or for any precursor on a layer. These are calculated steps on ideal slabs, and no forecast of whether or where a film grows, even where the methods agree. A rule that we built on such steps called 22 of 50 published cases of selective deposition rightly (44%), where always saying “no selectivity” gets 25."], "members": [{"member": "Hf(MeCp)₂Me(OMe) [methoxo(methyl)bis(methylcyclopentadienyl)hafnium]", "r²SCAN+rVV10": -0.63, "rev-vdW-DF2": -0.57, "optB88-vdW": -0.87, "HSE06-D3(BJ)": -0.75, "ωB97M-V": -0.75}, {"member": "Hf(NEtMe)₄ [tetrakis(ethylmethylamido)hafnium]", "r²SCAN+rVV10": -0.7, "rev-vdW-DF2": -0.64, "optB88-vdW": -0.98, "HSE06-D3(BJ)": -0.81, "ωB97M-V": -0.8}, {"member": "HfCl₄ [hafnium tetrachloride]", "r²SCAN+rVV10": -0.37, "rev-vdW-DF2": -0.29, "optB88-vdW": -0.48, "HSE06-D3(BJ)": -0.5, "ωB97M-V": -0.44}, {"member": "HfCp(NMe₂)₃ [(cyclopentadienyl)tris(dimethylamido)hafnium]", "r²SCAN+rVV10": -0.62, "rev-vdW-DF2": -0.55, "optB88-vdW": -0.84, "HSE06-D3(BJ)": -0.71, "ωB97M-V": -0.73}, {"member": "Mo(CO)₆ [hexacarbonylmolybdenum]", "r²SCAN+rVV10": -0.47, "rev-vdW-DF2": -0.37, "optB88-vdW": -0.6, "HSE06-D3(BJ)": -0.54, "ωB97M-V": -0.52}, {"member": "Mo(PhEt)₂ [bis(ethylbenzene)molybdenum]", "r²SCAN+rVV10": -0.64, "rev-vdW-DF2": -0.58, "optB88-vdW": -0.88, "HSE06-D3(BJ)": -0.74, "ωB97M-V": -0.76}, {"member": "MoCl₅ [molybdenum pentachloride]", "r²SCAN+rVV10": -0.39, "rev-vdW-DF2": -0.32, "optB88-vdW": -0.53, "HSE06-D3(BJ)": -0.54}, {"member": "MoOCl₄ [tetrachlorooxomolybdenum]", "note": "D3's coefficients for Mo switch near these structures, by a step of about 0.08 eV for each such atom, so HSE06-D3(BJ)'s values are less sure.", "r²SCAN+rVV10": -0.49, "rev-vdW-DF2": -0.4, "optB88-vdW": -0.6, "HSE06-D3(BJ)": -0.6, "ωB97M-V": -0.54}, {"member": "Ru(tmm)(CO)₃ [tricarbonyl(trimethylenemethane)ruthenium]", "r²SCAN+rVV10": -0.48, "rev-vdW-DF2": -0.37, "optB88-vdW": -0.6, "HSE06-D3(BJ)": -0.49, "ωB97M-V": -0.53}, {"member": "RuCp₂ [bis(cyclopentadienyl)ruthenium]", "r²SCAN+rVV10": -0.5, "rev-vdW-DF2": -0.42, "optB88-vdW": -0.63, "HSE06-D3(BJ)": -0.55, "ωB97M-V": -0.58}, {"member": "RuO₄ [ruthenium tetroxide]", "r²SCAN+rVV10": -0.4, "rev-vdW-DF2": -0.28, "optB88-vdW": -0.43, "HSE06-D3(BJ)": -0.43, "ωB97M-V": -0.39}]}, {"quantity": "the energy of the fastest reaction's top, from the reactants, in eV", "methods_and_checks": ["Plane-wave PAW DFT on slabs in the DFT code. Learned potentials proposed the structures, r²SCAN+rVV10 converged them, and any other method is a single point on those. Energies have no zero-point terms. The fastest of the searched reactions is taken for each member, by transition-state theory at 250 °C and 10 Pa, so its sort can change along the series. No rate can exceed the gas's collisions with a site. A star marks what is bound to the surface, and an amorphous face is one small patch, whose sites may not be typical. A product can fall back until its by-product leaves, or until a further step uses it up, which is assumed to take a second. An H atom that splits off an arriving molecule on a metal is assumed not to return. This method's transition states missed our check against measurements: r²SCAN+rVV10 put 18 of 19, mostly of small molecules on silicon and metals, lower against the gas than experiments do, and was off by 0.38 eV on average (76% of their mean size, or 3.7 decades in a rate at 250 °C), and rev-vdW-DF2 by 0.30 eV (59%). A second check judged r²SCAN+rVV10's mean errors by pass marks that we fixed beforehand. Its measurements are mostly of small molecules, and its desorptions mostly of weakly bound ones, near 200 K. The 55 free-energy barriers to desorption from metals were 22% off, mostly too high, which passes, but is no better than guessing one value for all (rev-vdW-DF2 was 30% off, mostly too low, and misses). Without Au and Ag r²SCAN+rVV10's error is 32%, which would miss. The 31 on bare oxides and graphite were 18% off, which passes (rev-vdW-DF2 was 29% off, and misses). The 20 prefactors of desorption were 1.5 decades off, mostly too high, which only just passes, but is no better than guessing one value for all. The 16 free-energy barriers to a first reaction on metals were 26% off, mostly too low, which misses (rev-vdW-DF2 was 26% off, mostly too low, and misses). The 14 free-energy barriers to a layer's decomposition on metals were 51% off, mostly too high, which misses, and is no better than guessing one value for all (rev-vdW-DF2 was 50% off, and misses). The worst was four times too high, in a perfect layer that left its fragments no free site, and 3 more layers gave no value. The 10 chances that a precursor reacts at a collision were 4.2 decades off, too high in 8, which misses, and is no better than guessing one value for all (rev-vdW-DF2 was 4.0 decades off, too high in 8, and misses). About half of those references are our estimates from the dose that saturates a face, whereas the calculation is for its best site. The 12 chances that H₂ or CH₄ reacts at a collision with a metal were 1.6 decades off, too high in 12, which passes (rev-vdW-DF2 was 1.0 decades off, too high in 10, and passes). The 43 full layers' densities were 27% off, which misses. On metals the outcome was right for 42 of 43 molecules that react on heating, and 18 of 27 that leave whole, which misses. Another 5 of its slowest cases hadn't ended. No rate was checked for a precursor of Mo, Ru or Hf, on a native oxide, or for any precursor on a layer. These are calculated steps on ideal slabs, and no forecast of whether or where a film grows, even where the methods agree. A rule that we built on such steps called 22 of 50 published cases of selective deposition rightly (44%), where always saying “no selectivity” gets 25."], "members": [{"member": "Hf(MeCp)₂Me(OMe) [methoxo(methyl)bis(methylcyclopentadienyl)hafnium]", "note": "Cl* + Hf(MeCp)₂Me(OMe) → OMe* + Hf(MeCp)₂MeCl. Its saddle is DFT's version of a proposed path's top, and wasn't joined to the reactants and the product, so a higher one may lie on the way.", "r²SCAN+rVV10": 0.22, "rev-vdW-DF2": 0.34, "optB88-vdW": 0.0, "HSE06-D3(BJ)": 0.17, "ωB97M-V": 0.01}, {"member": "Hf(NEtMe)₄ [tetrakis(ethylmethylamido)hafnium]", "note": "Cl* + Hf(NEtMe)₄ → NEtMe* + HfCl(NEtMe)₃. Its top is that of an earlier step, on the one way that DFT traced back from its path's start, and another way might be lower.", "r²SCAN+rVV10": 0.19, "rev-vdW-DF2": 0.33, "optB88-vdW": -0.06, "HSE06-D3(BJ)": 0.18, "ωB97M-V": 0.04}, {"member": "HfCl₄ [hafnium tetrachloride]", "note": "HfCl₄ → HfCl₃* + Cl*, opening one of the face's Si–O bonds.", "r²SCAN+rVV10": 2.07, "rev-vdW-DF2": 2.16, "optB88-vdW": 1.96, "HSE06-D3(BJ)": 2.0, "ωB97M-V": 1.91}, {"member": "HfCp(NMe₂)₃ [(cyclopentadienyl)tris(dimethylamido)hafnium]", "note": "Cl* + HfCp(NMe₂)₃ → NMe₂* + Hf(C₅H₅)Cl(NMe₂)₂. Its top is that of an earlier step, on the one way that DFT traced back from its path's start, and another way might be lower.", "r²SCAN+rVV10": 0.25, "rev-vdW-DF2": 0.38, "optB88-vdW": 0.07, "HSE06-D3(BJ)": 0.22, "ωB97M-V": 0.08}, {"member": "Mo(CO)₆ [hexacarbonylmolybdenum]", "note": "Mo(CO)₆ → Mo(CO)₅* + CO.", "r²SCAN+rVV10": 1.04, "rev-vdW-DF2": 1.14, "optB88-vdW": 0.85, "HSE06-D3(BJ)": 0.94, "ωB97M-V": 0.86}, {"member": "Mo(PhEt)₂ [bis(ethylbenzene)molybdenum]", "note": "Mo(PhEt)₂ → Mo(PhEt)* + PhEt. Its saddle is that of one stage of the reaction, and wasn't joined to the reactants and the product, so a higher one may lie on the way. In r²SCAN+rVV10 its products lie 0.32 eV above that top, which can matter more to its rate. ", "r²SCAN+rVV10": 1.9, "rev-vdW-DF2": 1.99, "optB88-vdW": 1.54, "HSE06-D3(BJ)": 1.79, "ωB97M-V": 1.77}, {"member": "MoCl₅ [molybdenum pentachloride]", "note": "MoCl₅ → MoCl₅, which only trades Cl with the face, and is left with no bond to it. Its product is a neutral MoCl₅ with no bond to the face, which could desorb. That wasn't calculated, so its rate isn't that of anything's staying, and leaves out any escape before that product falls back.", "r²SCAN+rVV10": 1.0, "rev-vdW-DF2": 1.01, "optB88-vdW": 0.82, "HSE06-D3(BJ)": 0.92}, {"member": "MoOCl₄ [tetrachlorooxomolybdenum]", "note": "MoOCl₄ → MoOCl₄(Cl)*, with what it took from the face in brackets. D3's coefficients for Mo switch near these structures, by a step of about 0.08 eV for each such atom, so HSE06-D3(BJ)'s values are less sure.", "r²SCAN+rVV10": 0.92, "rev-vdW-DF2": 0.92, "optB88-vdW": 0.75, "HSE06-D3(BJ)": 0.91, "ωB97M-V": 1.15}, {"member": "Ru(tmm)(CO)₃ [tricarbonyl(trimethylenemethane)ruthenium]", "note": "Ru(tmm)(CO)₃ → Ru(tmm)(CO)₂* + CO.", "r²SCAN+rVV10": 1.39, "rev-vdW-DF2": 1.46, "optB88-vdW": 1.14, "HSE06-D3(BJ)": 1.32, "ωB97M-V": 1.13}, {"member": "RuCp₂ [bis(cyclopentadienyl)ruthenium]", "note": "RuCp₂ → Ru(C₅H₅)* + C₅H₅*, opening one of the face's Si–O bonds.", "r²SCAN+rVV10": 5.46, "rev-vdW-DF2": 5.45, "optB88-vdW": 5.09, "HSE06-D3(BJ)": 5.48, "ωB97M-V": 5.33}, {"member": "RuO₄ [ruthenium tetroxide]", "note": "Cl* + RuO₄ → RuO₄Cl*, bound by one of its O in the place of that Cl.", "r²SCAN+rVV10": 0.93, "rev-vdW-DF2": 1.02, "optB88-vdW": 0.91, "HSE06-D3(BJ)": 1.05, "ωB97M-V": 1.14}]}, {"quantity": "the fastest reaction's barrier from the bound molecule, in eV", "methods_and_checks": ["Plane-wave PAW DFT on slabs in the DFT code. Learned potentials proposed the structures, r²SCAN+rVV10 converged them, and any other method is a single point on those. Energies have no zero-point terms. The fastest of the searched reactions is taken for each member, by transition-state theory at 250 °C and 10 Pa, so its sort can change along the series. No rate can exceed the gas's collisions with a site. A star marks what is bound to the surface, and an amorphous face is one small patch, whose sites may not be typical. A product can fall back until its by-product leaves, or until a further step uses it up, which is assumed to take a second. An H atom that splits off an arriving molecule on a metal is assumed not to return. This method's transition states missed our check against measurements: r²SCAN+rVV10 put 18 of 19, mostly of small molecules on silicon and metals, lower against the gas than experiments do, and was off by 0.38 eV on average (76% of their mean size, or 3.7 decades in a rate at 250 °C), and rev-vdW-DF2 by 0.30 eV (59%). A second check judged r²SCAN+rVV10's mean errors by pass marks that we fixed beforehand. Its measurements are mostly of small molecules, and its desorptions mostly of weakly bound ones, near 200 K. The 55 free-energy barriers to desorption from metals were 22% off, mostly too high, which passes, but is no better than guessing one value for all (rev-vdW-DF2 was 30% off, mostly too low, and misses). Without Au and Ag r²SCAN+rVV10's error is 32%, which would miss. The 31 on bare oxides and graphite were 18% off, which passes (rev-vdW-DF2 was 29% off, and misses). The 20 prefactors of desorption were 1.5 decades off, mostly too high, which only just passes, but is no better than guessing one value for all. The 16 free-energy barriers to a first reaction on metals were 26% off, mostly too low, which misses (rev-vdW-DF2 was 26% off, mostly too low, and misses). The 14 free-energy barriers to a layer's decomposition on metals were 51% off, mostly too high, which misses, and is no better than guessing one value for all (rev-vdW-DF2 was 50% off, and misses). The worst was four times too high, in a perfect layer that left its fragments no free site, and 3 more layers gave no value. The 10 chances that a precursor reacts at a collision were 4.2 decades off, too high in 8, which misses, and is no better than guessing one value for all (rev-vdW-DF2 was 4.0 decades off, too high in 8, and misses). About half of those references are our estimates from the dose that saturates a face, whereas the calculation is for its best site. The 12 chances that H₂ or CH₄ reacts at a collision with a metal were 1.6 decades off, too high in 12, which passes (rev-vdW-DF2 was 1.0 decades off, too high in 10, and passes). The 43 full layers' densities were 27% off, which misses. On metals the outcome was right for 42 of 43 molecules that react on heating, and 18 of 27 that leave whole, which misses. Another 5 of its slowest cases hadn't ended. No rate was checked for a precursor of Mo, Ru or Hf, on a native oxide, or for any precursor on a layer. These are calculated steps on ideal slabs, and no forecast of whether or where a film grows, even where the methods agree. A rule that we built on such steps called 22 of 50 published cases of selective deposition rightly (44%), where always saying “no selectivity” gets 25."], "members": [{"member": "Hf(MeCp)₂Me(OMe) [methoxo(methyl)bis(methylcyclopentadienyl)hafnium]", "note": "Cl* + Hf(MeCp)₂Me(OMe) → OMe* + Hf(MeCp)₂MeCl. Its saddle is DFT's version of a proposed path's top, and wasn't joined to the reactants and the product, so a higher one may lie on the way.", "r²SCAN+rVV10": 0.86, "rev-vdW-DF2": 0.91, "optB88-vdW": 0.87, "HSE06-D3(BJ)": 0.91, "ωB97M-V": 0.76}, {"member": "Hf(NEtMe)₄ [tetrakis(ethylmethylamido)hafnium]", "note": "Cl* + Hf(NEtMe)₄ → NEtMe* + HfCl(NEtMe)₃. Its top is that of an earlier step, on the one way that DFT traced back from its path's start, and another way might be lower.", "r²SCAN+rVV10": 0.89, "rev-vdW-DF2": 0.97, "optB88-vdW": 0.92, "HSE06-D3(BJ)": 0.99, "ωB97M-V": 0.84}, {"member": "HfCl₄ [hafnium tetrachloride]", "note": "HfCl₄ → HfCl₃* + Cl*, opening one of the face's Si–O bonds.", "r²SCAN+rVV10": 2.44, "rev-vdW-DF2": 2.44, "optB88-vdW": 2.44, "HSE06-D3(BJ)": 2.49, "ωB97M-V": 2.35}, {"member": "HfCp(NMe₂)₃ [(cyclopentadienyl)tris(dimethylamido)hafnium]", "note": "Cl* + HfCp(NMe₂)₃ → NMe₂* + Hf(C₅H₅)Cl(NMe₂)₂. Its top is that of an earlier step, on the one way that DFT traced back from its path's start, and another way might be lower.", "r²SCAN+rVV10": 0.87, "rev-vdW-DF2": 0.94, "optB88-vdW": 0.91, "HSE06-D3(BJ)": 0.94, "ωB97M-V": 0.81}, {"member": "Mo(CO)₆ [hexacarbonylmolybdenum]", "note": "Mo(CO)₆ → Mo(CO)₅* + CO.", "r²SCAN+rVV10": 1.51, "rev-vdW-DF2": 1.5, "optB88-vdW": 1.45, "HSE06-D3(BJ)": 1.48, "ωB97M-V": 1.38}, {"member": "Mo(PhEt)₂ [bis(ethylbenzene)molybdenum]", "note": "Mo(PhEt)₂ → Mo(PhEt)* + PhEt. Its saddle is that of one stage of the reaction, and wasn't joined to the reactants and the product, so a higher one may lie on the way. In r²SCAN+rVV10 its products lie 0.32 eV above that top, which can matter more to its rate. ", "r²SCAN+rVV10": 2.55, "rev-vdW-DF2": 2.57, "optB88-vdW": 2.42, "HSE06-D3(BJ)": 2.53, "ωB97M-V": 2.53}, {"member": "MoCl₅ [molybdenum pentachloride]", "note": "MoCl₅ → MoCl₅, which only trades Cl with the face, and is left with no bond to it. Its product is a neutral MoCl₅ with no bond to the face, which could desorb. That wasn't calculated, so its rate isn't that of anything's staying, and leaves out any escape before that product falls back.", "r²SCAN+rVV10": 1.39, "rev-vdW-DF2": 1.32, "optB88-vdW": 1.35, "HSE06-D3(BJ)": 1.46}, {"member": "MoOCl₄ [tetrachlorooxomolybdenum]", "note": "MoOCl₄ → MoOCl₄(Cl)*, with what it took from the face in brackets. D3's coefficients for Mo switch near these structures, by a step of about 0.08 eV for each such atom, so HSE06-D3(BJ)'s values are less sure.", "r²SCAN+rVV10": 1.41, "rev-vdW-DF2": 1.32, "optB88-vdW": 1.35, "HSE06-D3(BJ)": 1.51, "ωB97M-V": 1.69}, {"member": "Ru(tmm)(CO)₃ [tricarbonyl(trimethylenemethane)ruthenium]", "note": "Ru(tmm)(CO)₃ → Ru(tmm)(CO)₂* + CO.", "r²SCAN+rVV10": 1.87, "rev-vdW-DF2": 1.82, "optB88-vdW": 1.74, "HSE06-D3(BJ)": 1.82, "ωB97M-V": 1.66}, {"member": "RuCp₂ [bis(cyclopentadienyl)ruthenium]", "note": "RuCp₂ → Ru(C₅H₅)* + C₅H₅*, opening one of the face's Si–O bonds.", "r²SCAN+rVV10": 5.95, "rev-vdW-DF2": 5.87, "optB88-vdW": 5.72, "HSE06-D3(BJ)": 6.02, "ωB97M-V": 5.9}, {"member": "RuO₄ [ruthenium tetroxide]", "note": "Cl* + RuO₄ → RuO₄Cl*, bound by one of its O in the place of that Cl.", "r²SCAN+rVV10": 1.33, "rev-vdW-DF2": 1.3, "optB88-vdW": 1.34, "HSE06-D3(BJ)": 1.48, "ωB97M-V": 1.54}]}, {"quantity": "the fastest reaction's effective free-energy barrier G at 250 °C and 10 Pa, in eV, such that its rate for a site is (kT/h) exp(−G/kT)", "methods_and_checks": ["Plane-wave PAW DFT on slabs in the DFT code. Learned potentials proposed the structures, r²SCAN+rVV10 converged them, and any other method is a single point on those. Energies have no zero-point terms. The fastest of the searched reactions is taken for each member, by transition-state theory at 250 °C and 10 Pa, so its sort can change along the series. No rate can exceed the gas's collisions with a site. A star marks what is bound to the surface, and an amorphous face is one small patch, whose sites may not be typical. A product can fall back until its by-product leaves, or until a further step uses it up, which is assumed to take a second. An H atom that splits off an arriving molecule on a metal is assumed not to return. This method's transition states missed our check against measurements: r²SCAN+rVV10 put 18 of 19, mostly of small molecules on silicon and metals, lower against the gas than experiments do, and was off by 0.38 eV on average (76% of their mean size, or 3.7 decades in a rate at 250 °C), and rev-vdW-DF2 by 0.30 eV (59%). A second check judged r²SCAN+rVV10's mean errors by pass marks that we fixed beforehand. Its measurements are mostly of small molecules, and its desorptions mostly of weakly bound ones, near 200 K. The 55 free-energy barriers to desorption from metals were 22% off, mostly too high, which passes, but is no better than guessing one value for all (rev-vdW-DF2 was 30% off, mostly too low, and misses). Without Au and Ag r²SCAN+rVV10's error is 32%, which would miss. The 31 on bare oxides and graphite were 18% off, which passes (rev-vdW-DF2 was 29% off, and misses). The 20 prefactors of desorption were 1.5 decades off, mostly too high, which only just passes, but is no better than guessing one value for all. The 16 free-energy barriers to a first reaction on metals were 26% off, mostly too low, which misses (rev-vdW-DF2 was 26% off, mostly too low, and misses). The 14 free-energy barriers to a layer's decomposition on metals were 51% off, mostly too high, which misses, and is no better than guessing one value for all (rev-vdW-DF2 was 50% off, and misses). The worst was four times too high, in a perfect layer that left its fragments no free site, and 3 more layers gave no value. The 10 chances that a precursor reacts at a collision were 4.2 decades off, too high in 8, which misses, and is no better than guessing one value for all (rev-vdW-DF2 was 4.0 decades off, too high in 8, and misses). About half of those references are our estimates from the dose that saturates a face, whereas the calculation is for its best site. The 12 chances that H₂ or CH₄ reacts at a collision with a metal were 1.6 decades off, too high in 12, which passes (rev-vdW-DF2 was 1.0 decades off, too high in 10, and passes). The 43 full layers' densities were 27% off, which misses. On metals the outcome was right for 42 of 43 molecules that react on heating, and 18 of 27 that leave whole, which misses. Another 5 of its slowest cases hadn't ended. No rate was checked for a precursor of Mo, Ru or Hf, on a native oxide, or for any precursor on a layer. These are calculated steps on ideal slabs, and no forecast of whether or where a film grows, even where the methods agree. A rule that we built on such steps called 22 of 50 published cases of selective deposition rightly (44%), where always saying “no selectivity” gets 25."], "members": [{"member": "Hf(MeCp)₂Me(OMe) [methoxo(methyl)bis(methylcyclopentadienyl)hafnium]", "note": "Cl* + Hf(MeCp)₂Me(OMe) → OMe* + Hf(MeCp)₂MeCl. Its saddle is DFT's version of a proposed path's top, and wasn't joined to the reactants and the product, so a higher one may lie on the way. In r²SCAN+rVV10 that rate is 10^-7.6 s⁻¹.", "r²SCAN+rVV10": 2.14, "rev-vdW-DF2": 2.25, "optB88-vdW": 1.91, "HSE06-D3(BJ)": 2.08, "ωB97M-V": 1.92}, {"member": "Hf(NEtMe)₄ [tetrakis(ethylmethylamido)hafnium]", "note": "Cl* + Hf(NEtMe)₄ → NEtMe* + HfCl(NEtMe)₃. Its top is that of an earlier step, on the one way that DFT traced back from its path's start, and another way might be lower. In r²SCAN+rVV10 that rate is 10^-7.5 s⁻¹.", "r²SCAN+rVV10": 2.14, "rev-vdW-DF2": 2.28, "optB88-vdW": 1.88, "HSE06-D3(BJ)": 2.12, "ωB97M-V": 1.99}, {"member": "HfCl₄ [hafnium tetrachloride]", "note": "HfCl₄ → HfCl₃* + Cl*, opening one of the face's Si–O bonds. No value is given, since a reaction is crossed far faster than any lasts, so that the rate would rest on what happens next."}, {"member": "HfCp(NMe₂)₃ [(cyclopentadienyl)tris(dimethylamido)hafnium]", "note": "Cl* + HfCp(NMe₂)₃ → NMe₂* + Hf(C₅H₅)Cl(NMe₂)₂. Its top is that of an earlier step, on the one way that DFT traced back from its path's start, and another way might be lower. In r²SCAN+rVV10 that rate is 10^-7.4 s⁻¹.", "r²SCAN+rVV10": 2.12, "rev-vdW-DF2": 2.26, "optB88-vdW": 1.94, "HSE06-D3(BJ)": 2.09, "ωB97M-V": 1.96}, {"member": "Mo(CO)₆ [hexacarbonylmolybdenum]", "note": "Mo(CO)₆ → Mo(CO)₅* + CO. In r²SCAN+rVV10 that rate is 10^-9.7 s⁻¹.", "r²SCAN+rVV10": 2.36, "rev-vdW-DF2": 2.46, "optB88-vdW": 2.17, "HSE06-D3(BJ)": 2.26, "ωB97M-V": 2.18}, {"member": "Mo(PhEt)₂ [bis(ethylbenzene)molybdenum]", "note": "Mo(PhEt)₂ → Mo(PhEt)* + PhEt. Its saddle is that of one stage of the reaction, and wasn't joined to the reactants and the product, so a higher one may lie on the way. In r²SCAN+rVV10 its products lie 0.32 eV above that top, which can matter more to its rate. In r²SCAN+rVV10 that rate is 10^-20.0 s⁻¹. ", "r²SCAN+rVV10": 3.43, "rev-vdW-DF2": 3.52, "optB88-vdW": 3.07, "HSE06-D3(BJ)": 3.32, "ωB97M-V": 3.3}, {"member": "MoCl₅ [molybdenum pentachloride]", "note": "MoCl₅ → MoCl₅, which only trades Cl with the face, and is left with no bond to it. Its product is a neutral MoCl₅ with no bond to the face, which could desorb. That wasn't calculated, so its rate isn't that of anything's staying, and leaves out any escape before that product falls back. In r²SCAN+rVV10 that rate is 10^-11.8 s⁻¹.", "r²SCAN+rVV10": 2.58, "rev-vdW-DF2": 2.58, "optB88-vdW": 2.39, "HSE06-D3(BJ)": 2.49}, {"member": "MoOCl₄ [tetrachlorooxomolybdenum]", "note": "MoOCl₄ → MoOCl₄(Cl)*, with what it took from the face in brackets. No value is given, since a reaction is crossed far faster than any lasts, so that the rate would rest on what happens next. D3's coefficients for Mo switch near these structures, by a step of about 0.08 eV for each such atom, so HSE06-D3(BJ)'s values are less sure."}, {"member": "Ru(tmm)(CO)₃ [tricarbonyl(trimethylenemethane)ruthenium]", "note": "Ru(tmm)(CO)₃ → Ru(tmm)(CO)₂* + CO. In r²SCAN+rVV10 that rate is 10^-13.1 s⁻¹.", "r²SCAN+rVV10": 2.71, "rev-vdW-DF2": 2.77, "optB88-vdW": 2.46, "HSE06-D3(BJ)": 2.64, "ωB97M-V": 2.44}, {"member": "RuCp₂ [bis(cyclopentadienyl)ruthenium]", "note": "RuCp₂ → Ru(C₅H₅)* + C₅H₅*, opening one of the face's Si–O bonds. No value is given, since a reaction is crossed far faster than any lasts, so that the rate would rest on what happens next."}, {"member": "RuO₄ [ruthenium tetroxide]", "note": "Cl* + RuO₄ → RuO₄Cl*, bound by one of its O in the place of that Cl. No value is given, since a reaction is crossed far faster than any lasts, so that the rate would rest on what happens next."}]}]}